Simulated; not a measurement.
{"formula": "LiGdF4", "space_group": "I4_1/a", "property": "the thermal expansion, the Grüneisen parameter, and the volume and bulk modulus when warm", "method": {"name": "quasi-harmonic phonons, starting from the crystal as relaxed in r²SCAN", "program": "The DFT code; the learned potential PET-OMat", "settings": {"functional": "r2SCAN", "axes": false}, "run_in": "r²SCAN", "by_quantity": ["bulk modulus: r²SCAN, Reuss's bound at 300 K", "Grüneisen parameter: r²SCAN, quasi-harmonic to first order, at 300 K", "heat capacity: r²SCAN, quasi-harmonic to first order, at constant pressure, with the electrons' part, if any, at 300 K", "linear thermal expansion: r²SCAN, quasi-harmonic to first order, at 300 K; a mean over directions", "mean linear thermal expansion: r²SCAN, quasi-harmonic to first order; a mean over directions"], "in_general": "Phonons at a few wavevectors are calculated with the crystal pulled and pushed, after relaxing it in the chosen functional. Grüneisen's relation gives the expansion, at the volume of 0 K. Further anharmonicity and magnetic disorder are left out. For 50 simple crystals at 300 K, PBEsol and r²SCAN were typically 5–10% off measurement, and one time in ten a quarter off (Adachi, 2009; Corruccini and Gniewek, 1961; others). The DFT code gives the forces and stresses. Our own scripts take the compliance and the phonons by finite differences, and sum over the modes. Learned potentials, on structures that they relaxed, usually guide the choice of wavevectors and swelling.", "caveats": ["Learned potentials only chose its wavevectors and screened its stability.", "Here the full approximation takes each frequency as a straight line in the strain. In our test on seven cubic crystals, a fifth to a third of its rise over the first-order value came from that simplification.", "This first-order formula was chosen here over the full quasi-harmonic one because it matched measured expansions better, and this crystal may have been among those compared."]}, "values": {"mean_linear_thermal_expansion_at_300_K_by_r²SCAN_in_10⁻⁶/K": 12.0, "mean_linear_thermal_expansion_from_300_to_1000_K_by_r²SCAN_in_10⁻⁶/K": 14.3, "mean_Grüneisen_parameter_at_300_K_by_r²SCAN": 1.01, "thermal_pressure_coefficient_at_300_K_by_r²SCAN_in_MPa/K": 2.84, "Reuss_bulk_modulus_at_300_K_by_r²SCAN_in_GPa": "77.1 (and 82.6 at 0 K without vibrations)", "heat_capacity_at_constant_pressure_at_300_K_by_r²SCAN_in_J/(K·mol_of_atoms)": 21.5, "volume_at_300_K_with_vibrations_by_r²SCAN_in_Å³_per_atom": "12.6 (and 12.38 without them)", "mean_linear_thermal_expansion_at_300_K_in_the_full_quasi-harmonic_approximation_by_r²SCAN_in_10⁻⁶/K": 12.7, "share_of_the_positive_part_of_the_expansion_at_300_K_that_modes_with_a_negative_Grüneisen_parameter_cancel_by_r²SCAN_in_%": 7}, "structure": {"origin_choice": 2, "cell": {"a": 5.208, "c": 10.959}, "sites": [["Li", "4a", 0, 0.25, 0.125], ["Gd", "4b", 0, 0.25, 0.625], ["F", "16f", 0.1603, 0.0284, 0.7946]], "relaxed_in": "r²SCAN", "starting_structure": "a calculated one, made by putting other elements into a structure from the Materials Project or the Crystallography Open Database and relaxing it with the learned potential PET-OMat"}, "notes_on_the_results": {"notes": ["Thermal expansion, quasi-harmonic to first order, in the DFT code with r²SCAN. The phonons are frozen waves at 3 special wavevectors, in supercells of up to 24 atoms, with the crystal pulled and pushed by up to 0.8%. As a check, a set that samples the zone more coarsely (one special wavevector, in a supercell of 24 atoms) gives a mean coefficient of 12.1 × 10⁻⁶/K and a mean Grüneisen parameter of 1.02. Both sets were chosen by the learned potential PET-OMat, which gives 15.8 × 10⁻⁶/K for the mean coefficient, on a structure that the potential relaxed and DFT didn't.", "At 300 K the mean linear coefficient is 12.0 × 10⁻⁶/K. The mean coefficient is 2.7 at 100 K, 9.1 at 200 K, 13.4 at 400 K, 14.1 at 500 K, 14.7 at 700 K, 15.1 at 1000 K and 15.2 at 1300 K, and averages 14.3 from 300 to 1000 K. The modes and the stiffness are kept as at 0 K, so a real crystal's coefficient usually rises further when hot.", "At 300 K the coefficient is the mean Grüneisen parameter, 1.01, times the heat capacity, 2.82 J/(K cm³), over three times the bulk modulus, 78.8 GPa by Reuss's bound, all at the volume that zero-point motion gives at 0 K. The first two multiply to the thermal pressure coefficient, by which the pressure rises at fixed volume: 2.84 MPa/K. The full quasi-harmonic approximation, which lets the crystal soften as it swells, gives 12.7 × 10⁻⁶/K, and in insulators tends to overshoot. Here the full approximation takes each frequency as a straight line in the strain. In our test on seven cubic crystals, a fifth to a third of its rise over the first-order value came from that simplification.", "The lowest third of the modes, at 130 cm⁻¹ on average and with 56% of their kinetic energy on F, have a Grüneisen parameter of 0.10, and add 0.4 × 10⁻⁶/K to the mean coefficient. For the middle third (279 cm⁻¹, 85% on F) those are 1.25 and 5.0, and for the highest (409 cm⁻¹, 59% on F) 1.92 and 6.6. In the coarser set of wavevectors the parameters differ from these by up to 0.08, and the frequencies by up to 1%. Modes with a negative Grüneisen parameter cancel 7% of what the rest adds. In the coarser set that share is 5%.", "Zero-point motion changes the static crystal's volume by +1.19%, and warming to 300 K by a further +0.53%, which makes 12.60 Å³ per atom. That takes the bulk modulus from the static crystal's 82.6 GPa to 77.1. The heat capacity at 300 K is 21.3 J/(K·mol of atoms) at constant volume, and 21.5 at constant pressure.", "The calculated modes' frequencies follow, in cm⁻¹ at the volume of 0 K, with each one's Grüneisen parameter under an even pressure in brackets. At the zone-boundary point q = (0, 0, 1), which stands for 25.0% of the zone: 2 × 64 (−0.41), 2 × 84 (−1.03), 2 × 123 (0.29), 2 × 138 (1.09), 2 × 160 (0.27), 2 × 175 (0.05), 2 × 228 (0.65), 2 × 254 (1.07), 2 × 267 (1.39), 2 × 298 (1.35), 2 × 308 (1.27), 2 × 321 (1.60), 2 × 348 (0.92), 2 × 359 (2.54), 2 × 402 (1.24), 2 × 431 (3.17), 2 × 453 (2.76), 2 × 489 (1.19). At q = (1/2, 0, 1/2), which stands for 50.0% of the zone: 55 (−0.99), 66 (0.20), 87 (−1.34), 107 (−0.04), 116 (0.26), 143 (0.19), 147 (0.96), 151 (0.40), 155 (0.49), 169 (0.66), 184 (0.34), 200 (0.44), 202 (0.66), 208 (0.75), 258 (1.06), 258 (1.28), 270 (1.61), 276 (1.39), 288 (1.67), 300 (1.27), 307 (1.35), 323 (1.48), 326 (1.49), 327 (0.93), 335 (1.37), 339 (1.61), 355 (1.21), 370 (1.96), 375 (2.41), 402 (2.15), 406 (1.63), 421 (1.50), 434 (3.16), 442 (2.91), 475 (1.81), 543 (1.77). At q = (1/2, 1/2, 0), which stands for 25.0% of the zone: 2 × 68 (−0.83), 2 × 93 (−0.01), 2 × 121 (0.08), 2 × 150 (0.17), 2 × 153 (0.46), 2 × 198 (0.78), 2 × 207 (0.55), 2 × 258 (1.02), 2 × 286 (1.66), 2 × 291 (1.71), 2 × 303 (1.44), 2 × 333 (1.69), 2 × 344 (1.16), 2 × 370 (2.15), 2 × 383 (1.46), 2 × 407 (1.83), 2 × 455 (2.56), 2 × 483 (2.04). Here q is in the reciprocal axes of the conventional cell.", "In DFT the crystal is stable at the wavevectors that were calculated, near the volume that zero-point motion gives it, and hasn't been tested elsewhere. It is stable throughout the zone in the learned potential PET-OMat, on a structure that the potential relaxed and DFT didn't. Left out are defects, melting and other changes of phase, and any anharmonicity beyond the modes' shift with strain. The spins keep their order at 0 K, so what its loss does to the volume, which makes Invar and other magnets shrink, is left out too."]}, "run_times": {"this_calculation": ["The learned potential PET-OMat, relaxation, and quasi-harmonic phonons in supercells (12-atom unit cell): 37 s on 4 vCPUs (AMD EPYC).", "r²SCAN single point, 14 runs (12 atoms, 144 k-points, spin-polarised): 11 to 13 s each on 4 vCPUs (AMD EPYC), summing to 2.9 min.", "r²SCAN single point, 64 runs (24 atoms, spin-polarised): from 10 s to 30 s (both of those: 36 k-points) on 16 vCPUs, summing to 16 min.", "Together these used 4.6 vCPU-hours."]}}